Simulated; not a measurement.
{"kind": "a ferroelectric domain wall in a random alloy", "material": "Al₀.₄₁₇Ga₀.₅₈₃N", "phase": "wurtzite (P6₃mc), whose non-polar parent has flat hexagonal layers. That phase is assumed, and needn't be the stable one, nor switch in practice", "condition": "on its own relaxed lattice", "wall": "180° wall on (10-10), the zigzag inversion boundary IDB*", "method": "Plane-wave PAW DFT at 0 K, with no applied field and no zero-point energy, in the DFT code, whose builds are named with the runs below. The main method is r²SCAN+rVV10, on whose forces the structures were relaxed. The periodic cell has 216 sites and two walls, and is 25 Å long. It holds one random arrangement (number 2), with the guests spread evenly over the planes, and its lattice is the single domain's, relaxed in the host's shape. The wall's energy is the mean of four walls, from two cells in which the domains have changed places, so that the alloy's local preference for either domain cancels. One wall was then put at four places, 2.7 Å apart, which climbing elastic bands join, with the wall held flat, so that all the rows of atoms in one plane reverse together. A wall that moves row by row meets lower barriers. The learned potential PET-MAD proposed starts and steps. It relaxed 6 shaken copies of each single domain, 11 of each place of the wall and several starting paths for each band, and DFT tried the lowest. A copy of a single domain in which a row had reversed wasn't counted, though in a rich alloy one can be lower. The values in r²SCAN, PBEsol, LDA and HSE06 are single points on the main method's structures, stretched as each one's lattice of the pure host is, which tend to agree better than separate relaxations would. In a rich alloy the pure host's stretch leaves the other methods under stress. The DFT code's energies are on a shifted 2×2×1 k-mesh, at a cutoff of 540 eV (510 in HSE06). Its search for lower electronic states was on for each of those points, which were closed shells, without spin.", "numerical_checks": "One arrangement in a small cell is only a sample. Along one series of AlScN the wall's energy strayed from a smooth trend by up to about 20%. Barriers hold only for the cell that is named, since in AlN eight lone defects' effects on one changed by 100% of their mean size, on average, in a cell of twice the area.", "series": ["The 180° wall on (10-10), the zigzag inversion boundary IDB*, in AlN alloyed with Ga, in arrangement 2, changing the share of its Al that is replaced", "The 180° wall on (10-10), the zigzag inversion boundary IDB*, in AlN with about 58% of its Al replaced, in arrangement 2, changing the guests"], "lab_check": "No measured barrier or binding energy was found, nor any directly measured wall energy, so those are unchecked. The main method met five of six marks on walls' structure and gap, which were set beforehand. At GaN's (10-10) wall one domain's Ga layers lie 7.5 pm along c from the other's N layers, against a measured 8 ± 1 (7% less), and the wall expands by 4.7 pm, against 0 ± 4, which is the miss (1.7% of the planes' spacing; Labat et al., doi:10.1021/acsnano.5b03857). That plane is lower than (11-20), as is seen. The gap there is unchanged within 0.4%, where luminescence suggests a fall of 0.55% (arXiv:1607.04036). That met its mark only barely, so small changes of a gap shouldn't be trusted. In GaN with 31% Sc, the steps between facing columns are 2% larger for the metals, and 15% smaller for N, than those imaged in a film that its authors modelled at that share (arXiv:2312.08645).", "wall_energy_mJ_per_m2": {"r²SCAN+rVV10": 313, "r²SCAN": 297, "PBEsol": 297, "LDA": 318, "HSE06": 294}, "mean_barrier_of_the_three_steps_in_both_directions_mJ_per_m2": {"r²SCAN+rVV10": 594, "r²SCAN": 592, "PBEsol": 551, "LDA": 579, "HSE06": 592}, "agreement": "The methods agree on the sign of the wall's energy, and span 8% of the largest value. The methods agree on the sign of the mean barrier to one step of the wall, and span 7% of the largest value.", "frame": "The wall lies in the xy plane, with the domain A above it and B below, and a step moves it upwards, so that B grows. From the non-polar parent, A's cations are shifted against its anions towards +x, and B's towards −x, and at a 90° wall both towards +z as well. A row is a line of atoms along x.", "steps": [{"band": 1, "cations_in_the_rows_that_reverse": {"Ga": 7, "Al": 5}, "barrier_upwards_and_downwards_eV": {"r²SCAN+rVV10": [3.413, 3.414], "r²SCAN": [3.409, 3.41], "PBEsol": [3.186, 3.183], "LDA": [3.306, 3.297], "HSE06": [3.409, 3.407]}}, {"band": 2, "cations_in_the_rows_that_reverse": {"Al": 5, "Ga": 7}, "barrier_upwards_and_downwards_eV": {"r²SCAN+rVV10": [3.538, 3.566], "r²SCAN": [3.534, 3.561], "PBEsol": [3.303, 3.326], "LDA": [3.422, 3.435], "HSE06": [3.521, 3.544]}}, {"band": 3, "cations_in_the_rows_that_reverse": {"Ga": 7, "Al": 5}, "barrier_upwards_and_downwards_eV": {"r²SCAN+rVV10": [3.752, 3.72], "r²SCAN": [3.751, 3.721], "PBEsol": [3.492, 3.461], "LDA": [3.6, 3.583], "HSE06": [3.729, 3.704]}}], "in_r²SCAN+rVV10": {"lattice_Å": {"a": 3.144, "c": 5.099}, "shift_between_the_domains_as_a_share_of_the_pure_host's": 1.057, "wall's_area_in_the_cell_Å2": 96.2, "pure_host's_wall_energy_mJ_per_m2": 257, "bonds_and_charges": {"about": "An ion's neighbours are the counter-ions within 1.27 times the mean of its three shortest bonds.", "in_a_single_domain": {"Ga": {"ions_by_number_of_neighbours": {"4": 63}, "shortest_mean_longest_bond_Å": [1.927, 1.944, 1.964], "least_and_most_Bader_charge": [1.66, 1.67]}, "N": {"least_and_most_Bader_charge": [-2.49, -1.68]}, "Al": {"ions_by_number_of_neighbours": {"4": 45}, "shortest_mean_longest_bond_Å": [1.875, 1.891, 1.911], "least_and_most_Bader_charge": [2.5, 2.5]}}, "within_2.9_Å_of_the_walls": {"Ga": {"ions_by_number_of_neighbours": {"4": 28}, "shortest_mean_longest_bond_Å": [1.912, 1.938, 1.998], "least_and_most_Bader_charge": [1.66, 1.68]}, "N": {"least_and_most_Bader_charge": [-2.3, -1.68]}, "Al": {"ions_by_number_of_neighbours": {"4": 20}, "shortest_mean_longest_bond_Å": [1.86, 1.883, 1.923], "least_and_most_Bader_charge": [2.5, 2.5]}}}}, "gap_on_the_k-mesh,_which_misses_Γ,_in_a_single_domain_and_with_the_walls_eV": {"r²SCAN+rVV10": [4.09, 4.07], "HSE06": [4.96, 4.94]}, "structure_in_r²SCAN+rVV10": {"about": "The atoms within 2.9 Å of the plane where the domains were joined, in Å.", "cell": [[10.198, 0.0, 0.0], [0.0, 9.433, 0.0], [0.008, 1.572, 24.589]], "atoms": ["Ga -0.367 6.285 -1.825", "N 2.780 6.253 -1.862", "Al -0.371 0.010 -1.820", "N 2.807 0.002 -1.839", "Al -0.359 3.133 -1.814", "N 2.848 3.175 -1.818", "Ga 4.731 6.280 -1.822", "N 7.886 6.248 -1.864", "Ga 4.747 0.003 -1.815", "N 7.940 0.001 -1.884", "Al 4.733 3.146 -1.821", "N 7.959 3.186 -1.817", "Ga 2.185 7.847 -0.963", "N 0.191 7.897 -0.928", "Ga 2.199 1.589 -0.946", "N 0.201 1.570 -0.938", "Al 2.205 4.711 -0.961", "N 0.298 4.679 -0.992", "Ga 7.314 7.857 -0.969", "N 5.327 7.854 -0.904", "Ga 7.325 1.580 -0.965", "N 5.341 1.614 -0.958", "Al 7.290 4.713 -0.971", "N 5.378 4.676 -0.981", "Al 0.322 7.874 0.951", "N 2.224 7.852 0.971", "Al 0.329 1.561 0.951", "N 2.244 1.608 1.001", "Ga 0.346 4.709 0.950", "N 2.339 4.684 0.921", "Al 5.461 7.862 0.963", "N 7.370 7.895 0.978", "Ga 5.425 1.573 0.977", "N 7.402 1.534 0.977", "Ga 5.425 4.709 0.959", "N 7.410 4.721 0.907", "Ga 2.891 9.429 1.833", "N -0.293 9.433 1.793", "Al 2.898 3.153 1.836", "N -0.262 3.111 1.823", "Ga 2.905 6.281 1.839", "N -0.252 6.316 1.819", "Al 8.014 9.425 1.827", "N 4.822 9.390 1.815", "Ga 8.000 3.147 1.832", "N 4.789 3.146 1.893", "Ga 8.004 6.292 1.837", "N 4.848 6.323 1.825"]}, "run_times": ["r²SCAN+rVV10 relaxation of the unit cell, with starts or steps proposed by the learned potential PET-MAD, and its Berry phases (4 atoms): 26 s on 8 vCPUs (AMD EPYC).", "r²SCAN+rVV10 relaxations and elastic bands of a clean wall in the DFT code, with starts or steps proposed by the learned potential PET-MAD (36 atoms): 259 s on 8 vCPUs (AMD EPYC).", "r²SCAN+rVV10 single points, with a search for lower electronic states (36 atoms): 39 s on 8 vCPUs (AMD EPYC).", "r²SCAN+rVV10 relaxations of the alloy's two single domains, in the DFT code, with starts or steps proposed by the learned potential PET-MAD (216 atoms): 190 s on 16 vCPUs (AMD EPYC).", "r²SCAN+rVV10 relaxations of the alloy with the wall at one place, in the DFT code, with starts or steps proposed by the learned potential PET-MAD, 5 runs (216 atoms): 201 to 260 s each on 16 vCPUs (AMD EPYC).", "r²SCAN+rVV10 elastic bands of one step of the wall, in the DFT code, with starts or steps proposed by the learned potential PET-MAD, 3 runs (216 atoms): 997 to 1,239 s each on 16 vCPUs (AMD EPYC).", "r²SCAN+rVV10 single points, with a search for lower electronic states (216 atoms): 407 s on 16 vCPUs (AMD EPYC).", "r²SCAN relaxation of the unit cell, with starts or steps proposed by the learned potential PET-MAD, and its Berry phases (4 atoms): 22 s on 8 vCPUs (AMD EPYC).", "r²SCAN single points, with a search for lower electronic states (216 atoms): 338 s on 16 vCPUs (AMD EPYC).", "PBEsol relaxation of the unit cell, with starts or steps proposed by the learned potential PET-MAD, and its Berry phases (4 atoms): 20 s on 8 vCPUs (AMD EPYC).", "PBEsol single points, with a search for lower electronic states (216 atoms): 402 s on 16 vCPUs (AMD EPYC).", "LDA relaxation of the unit cell, with starts or steps proposed by the learned potential PET-MAD, and its Berry phases (4 atoms): 17 s on 8 vCPUs (AMD EPYC).", "LDA single points, with a search for lower electronic states (216 atoms): 255 s on 16 vCPUs (AMD EPYC).", "HSE06 relaxation of the unit cell, with starts or steps proposed by the learned potential PET-MAD (4 atoms): 19 s on 8 vCPUs (AMD EPYC).", "HSE06 single points, with a search for lower electronic states (216 atoms): 167 s on one H200."]}